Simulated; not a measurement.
{"material": "amorphous Ge₂₈Se₅₃S₁₉", "family": "infrared chalcogenide glasses", "design": {"base": "Se", "second": "Ge", "second_percent": 28, "third": "S", "third_percent": 19, "fourth": null, "fourth_percent": 0}, "nominal_atomic_percent": {"Ge": 28.0, "S": 19.0, "Se": 53.0}, "method": "One cell of this glass, which learned potentials quenched from the melt and DFT then relaxed. One cell's values scatter about the glass's. The melts were cooled under a load, which was chosen to bring six trial glasses near their measured densities. So fast a quench leaves more disorder than a real glass has, and the composition may really crystallise or unmix. VASP then calculated the cells in r²SCAN+rVV10 at one k-point, without spin. A cell counts as relaxed if no force is over 0.15 eV/Å. A learned potential proposes how the ions follow a strain or a field, and directions in which it slides are pinned. That can leave one cell's modulus a fifth too high. The moduli are Voigt's averages, an upper bound. Neighbours are counted within 0.4 Å of the sum of their covalent radii but not across four-membered rings, and their means are over the atoms. The mean bond length averages each kind of bond's median. The formation energy is from the elements' crystals and molecules, whose runs had their own cutoff and k-meshes, with no correction. The electrons' responses are plain r²SCAN's. The spectrum is of independent electrons on a finer mesh, with the empty bands raised by HSE06's shift. Tauc's line is fitted where α is 100,000 to 400,000 per cm. The index is at 1550 nm, from that spectrum alone. The index leaves out the defects' absorption, below the Tauc gap or under 0.25 eV in r²SCAN. A nearly gapless cell's index can be a fifth from the others'.", "check_against_measurements": {"summary": "Against measurements on chalcogenide films and glasses, this method's mean error, and its root-mean-square error in a change, were: density 3% low and 4% (32 cases, and 1 with no value); Young's modulus 14% low and 20% (32 cases); index 7% high and 11% (18 cases); dielectric constant κ 4% high and 24% (8 cases, and 2 with no value); Tauc gap 22% low and 29% (27 cases). Over amorphous materials of all sorts, they were 1% high and 2% for 50 bond lengths, and 1% high and 13% for 53 coordination numbers. Between like materials the Tauc gap did no better than predicting no change. There were too few cases to judge dielectric constant κ. No formation energy or thermal conductivity was compared.", "properties": {"density": {"bar": "met", "least_change_taken_as_resolved": "10%"}, "Young's modulus": {"bar": "missed, with an error in a change of 20%, against a bar of 13% and 44% for predicting no change", "least_change_taken_as_resolved": "22%"}, "refractive index": {"bar": "missed, with an error in a change of 11%, against a bar of 3.5% and 22% for predicting no change", "least_change_taken_as_resolved": "13%"}, "mean bond length": {"bar": "missed, with an error in a change of 2.7% among films, against a bar of 2% and 22% for predicting no change", "least_change_taken_as_resolved": "4%"}, "mean coordination number": {"bar": "missed, with an error in a change of 13% (15% among films), against a bar of 10% and 69% for predicting no change", "least_change_taken_as_resolved": "17%"}}, "failed": {"Tauc gap, between like materials": "an error in a change of 29%, against a bar of 9% and 24% for predicting no change"}}, "atoms_in_the_cell": {"Ge": 28, "S": 19, "Se": 53}, "density_g_per_cm3": 3.767, "youngs_modulus_gpa": 11.566, "mean_coordination": 2.56, "mean_bond_length_angstrom": 2.333, "formation_energy_ev_per_atom": -0.202, "static_dielectric_constant": 6.639, "refractive_index": 2.287, "tauc_gap_ev": 2.093, "bulk_modulus_gpa": 10.82, "shear_modulus_gpa": 4.375, "electronic_dielectric_constant": 5.221, "hse06_gap_between_levels_at_gamma_ev": 2.361, "failures": [], "structure_from_the_learned_potential": {"cubic_cell_side_angstrom": 14.42, "positions_angstrom": {"Ge": [[0.844, 7.186, 6.925], [7.499, 4.368, 8.104], [8.691, 4.784, 4.957], [3.236, 3.12, 3.072], [2.1, 2.469, 14.242], [13.354, 12.874, 7.295], [13.928, 11.747, 0.009], [5.642, 5.769, 2.971], [5.917, 0.334, 2.932], [0.275, 1.588, 8.342], [8.187, 11.834, 9.332], [12.34, 4.505, 1.144], [7.281, 9.999, 6.35], [2.658, 7.657, 3.815], [9.848, 12.182, 13.633], [12.375, 9.183, 7.66], [7.881, 4.335, 11.461], [0.302, 4.921, 4.028], [4.424, 8.417, 0.919], [3.72, 0.675, 12.349], [5.191, 9.904, 9.348], [3.419, 8.904, 12.514], [12.949, 12.664, 3.301], [8.702, 14.134, 2.045], [9.697, 5.724, 13.965], [2.082, 4.467, 9.08], [4.961, 2.656, 9.947], [10.243, 8.031, 5.731]], "S": [[4.184, 4.619, 1.699], [5.468, 10.689, 5.215], [3.202, 9.368, 2.505], [6.111, 11.772, 10.158], [2.058, 3.81, 4.821], [4.004, 0.65, 10.136], [14.204, 8.246, 8.578], [8.396, 8.883, 4.772], [9.508, 10.459, 10.537], [2.155, 2.64, 7.799], [10.261, 3.866, 0.677], [7.192, 5.691, 9.853], [3.58, 4.241, 10.735], [11.466, 14.228, 3.906], [8.542, 11.654, 7.133], [1.761, 1.921, 1.948], [0.982, 4.305, 13.643], [7.403, 5.841, 6.428], [12.431, 6.768, 1.047]], "Se": [[13.92, 9.846, 1.436], [4.754, 13.156, 13.156], [9.658, 3.374, 7.985], [9.147, 2.612, 5.799], [1.393, 0.633, 12.909], [4.652, 8.05, 10.716], [8.663, 14.172, 9.365], [10.379, 7.947, 8.099], [13.166, 1.856, 6.539], [4.785, 12.717, 2.465], [10.886, 0.645, 1.942], [6.476, 7.579, 1.687], [3.291, 10.655, 8.142], [4.375, 2.574, 13.631], [13.955, 2.504, 10.41], [4.908, 10.17, 13.865], [7.07, 1.068, 0.977], [7.791, 14.035, 4.224], [11.926, 10.724, 2.277], [6.673, 8.561, 8.098], [14.386, 12.328, 5.198], [2.823, 6.39, 7.942], [9.317, 0.021, 12.98], [1.32, 9.773, 11.742], [14.302, 13.544, 1.539], [4.535, 12.022, 6.704], [13.732, 5.619, 6.074], [1.062, 6.49, 2.46], [4.527, 6.589, 4.881], [14.265, 4.757, 9.83], [10.393, 14.394, 10.9], [6.841, 2.242, 11.358], [10.316, 7.456, 1.021], [11.72, 0.183, 7.316], [10.209, 3.853, 11.235], [3.142, 7.013, 13.929], [0.766, 13.708, 8.595], [4.775, 1.846, 4.351], [10.876, 5.993, 11.919], [12.308, 11.3, 8.745], [8.838, 11.864, 1.342], [7.405, 5.523, 13.457], [12.2, 9.332, 5.32], [13.004, 3.496, 3.195], [3.43, 13.367, 0.718], [7.498, 4.315, 2.976], [12.119, 11.886, 12.895], [13.372, 3.443, 13.689], [8.561, 10.49, 12.514], [1.242, 11.876, 12.765], [5.648, 2.909, 7.708], [1.549, 8.902, 5.47], [10.662, 6.01, 4.57]]}}, "structure_relaxed_by_dft": {"cubic_cell_side_angstrom": 14.438, "positions_angstrom": {"Ge": [[0.773, 7.145, 6.991], [7.555, 4.349, 8.124], [8.687, 4.778, 4.964], [3.167, 3.113, 3.094], [2.099, 2.577, 14.25], [13.32, 12.857, 7.273], [14.003, 11.736, 14.418], [5.6, 5.729, 3.013], [5.979, 0.338, 2.942], [0.235, 1.536, 8.323], [8.235, 11.854, 9.312], [12.331, 4.468, 1.174], [7.253, 10.029, 6.335], [2.626, 7.583, 3.891], [9.972, 12.324, 13.6], [12.325, 9.192, 7.643], [7.92, 4.323, 11.479], [0.23, 4.888, 4.09], [4.39, 8.405, 0.973], [3.732, 0.742, 12.383], [5.204, 9.964, 9.36], [3.476, 8.969, 12.548], [12.955, 12.603, 3.275], [8.783, 14.239, 1.993], [9.733, 5.711, 13.97], [2.08, 4.385, 9.124], [5.019, 2.634, 9.958], [10.21, 8.052, 5.709]], "S": [[4.108, 4.639, 1.73], [5.419, 10.695, 5.214], [3.175, 9.312, 2.599], [6.145, 11.849, 10.11], [1.983, 3.756, 4.875], [4.051, 0.634, 10.17], [14.148, 8.285, 8.603], [8.349, 8.879, 4.757], [9.518, 10.471, 10.539], [2.171, 2.549, 7.862], [10.253, 3.833, 0.679], [7.242, 5.691, 9.866], [3.667, 4.265, 10.711], [11.497, 14.226, 3.858], [8.501, 11.71, 7.087], [1.627, 2.045, 1.922], [0.932, 4.391, 13.636], [7.439, 5.855, 6.461], [12.478, 6.729, 0.95]], "Se": [[13.959, 9.798, 1.353], [4.776, 13.246, 13.183], [9.736, 3.392, 8.009], [9.209, 2.622, 5.83], [1.401, 0.72, 12.945], [4.764, 8.12, 10.784], [8.699, 14.209, 9.378], [10.336, 7.941, 8.076], [13.216, 1.8, 6.463], [4.885, 12.718, 2.448], [10.995, 0.703, 1.918], [6.444, 7.517, 1.707], [3.275, 10.715, 8.207], [4.396, 2.645, 13.666], [13.803, 2.432, 10.346], [4.869, 10.224, 14.012], [7.073, 1.105, 0.962], [7.922, 14.104, 4.192], [11.961, 10.642, 2.232], [6.645, 8.593, 8.086], [14.384, 12.288, 5.199], [2.738, 6.378, 8.049], [9.523, 0.166, 12.972], [1.513, 9.974, 11.631], [14.362, 13.492, 1.57], [4.513, 12.039, 6.707], [13.68, 5.57, 6.145], [0.981, 6.481, 2.54], [4.487, 6.497, 4.953], [14.285, 4.68, 9.878], [10.486, 0.045, 10.825], [6.877, 2.22, 11.391], [10.383, 7.449, 0.995], [11.723, 0.179, 7.263], [10.242, 3.794, 11.246], [3.09, 7.07, 13.945], [0.701, 13.666, 8.617], [4.671, 1.753, 4.338], [10.934, 5.93, 11.932], [12.168, 11.326, 8.69], [8.951, 11.969, 1.285], [7.433, 5.529, 13.464], [12.185, 9.337, 5.295], [12.896, 3.507, 3.273], [3.498, 13.481, 0.766], [7.405, 4.218, 3.055], [12.22, 11.91, 12.854], [13.397, 3.425, 13.744], [8.582, 10.708, 12.517], [1.419, 11.94, 12.892], [5.748, 2.835, 7.719], [1.528, 8.845, 5.544], [10.631, 6.04, 4.536]]}}, "run_times": ["melt and quench on a learned NEP in LAMMPS, and an anneal on PET-MAD-S 1.6, 6 runs (100 atoms): 945 to 1,337 s each on 4 vCPUs (AMD EPYC).", "r²SCAN+rVV10 relaxation in VASP, 6 runs (100 atoms): 369 to 2,023 s each on 16 vCPUs (AMD EPYC, Intel Xeon).", "r²SCAN response to a field in VASP, 4 runs (100 atoms): 1,063 to 2,939 s each on 16 vCPUs (AMD EPYC, Intel Xeon).", "r²SCAN+rVV10 force constants in VASP, 4 runs (100 atoms): 485 to 944 s each on 16 vCPUs (AMD EPYC, Intel Xeon).", "r²SCAN+rVV10 elastic constants in VASP, 6 runs (100 atoms): 754 to 1,722 s each on 16 vCPUs (AMD EPYC, Intel Xeon).", "HSE06 levels in VASP, 4 runs (100 atoms): 149 to 289 s each on 16 vCPUs (AMD EPYC, Intel Xeon).", "r²SCAN optical spectrum in VASP, 4 runs (100 atoms): 413 to 881 s each on 16 vCPUs (AMD EPYC, Intel Xeon)."]}